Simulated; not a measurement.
{"material": "amorphous Sn₀.₆Sc₀.₄O₁.₈ on 4H-SiC", "family": "amorphous insulators on GaN and silicon carbide", "design": {"channel": "4H-SiC", "host": "Sn", "guest": "Sc", "share": 0.4, "nitrogen": 0}, "what": "one periodic stack of amorphous Sn₀.₆Sc₀.₄O₁.₈ and 4H-SiC(0001), with two interfaces", "formula": "Sc14Sn21C120H24O75Si120", "method": "Quenched from the melt with the learned potential PET-MAD, and partly relaxed in r²SCAN with the channel's inner planes held. The barriers use this stack's line-up, HSE06 edges for the channel, and dielectric-dependent PBE0 edges for the vibrating glass. The channel is two mirrored halves, whose backs are capped with hydrogen and face each other across a gap.", "check_against_measurements": {"summary": "Barriers for holes were compared with 18 photoemission values from three groups, mostly of simple oxides on GaN. A change of insulator within one group's values was 0.63 eV off, against 1.03 eV for predicting no change, but among the metal oxides alone it was hardly better than predicting no change. Barriers for electrons failed the same check (1.6 eV off, no better than no change), and oxynitrides, the interface's own dipole and the other properties are unchecked.", "properties": {"barrier for holes": {"bar": "missed, with an error in a change of 0.63 eV, where 0.5 was allowed and predicting no change gives 1.03", "least_change_taken_as_resolved": "0.65 eV"}}, "failed": {"barrier for electrons": "an error in a change of 1.63 eV, against a bar of 0.50 and 1.60 for predicting no change"}}, "known_limit": "Against 12 measured cases on GaN and SiC, ten of this method's conduction edges were within about 0.8 eV, as often high as low. MgO's was about 3 eV too low, and that of an oxide of Al and Ti 1.5 eV too high. So a change in the barrier for electrons between insulators was no better than predicting none.", "caveats": ["By our own rule, a cell is partly crystallised if its cations' strongest Bragg peak is over half a perfect crystal's. Glassy ones have 0.15 to 0.4 of it, and some lie between.", "The hybrid's gaps of these glasses can miss those of real films by about 2 eV either way. Silica's is 9.9 eV against a measured 8.9 (Afanas'ev and Stesmans, 2000), and MgO's barriers on GaN are 2.3 eV for holes and 0.1 for electrons, against a measured 1.2 and 2.8 (Supardan and colleagues, 2019)."], "quench_ps": 14.1, "partly_crystallised": false, "strongest_bragg_peak_of_the_cations": 0.432, "barriers_ev": {"electrons": -1.215, "holes": 2.049}, "r2scan_gap_at_one_k_point_ev": 1.722, "largest_force_left_ev_angstrom": 0.097, "structure_from_learned_potential": {"lattice_angstrom": [[9.228, 5.328, 0.0], [-9.228, 5.328, 0.0], [0.0, 0.0, 45.147]], "sites_fractional": [["Si", 0.9932, 0.4967, 0.6073], ["Si", 0.1623, 0.83, 0.6072], ["Si", 0.9956, 0.9983, 0.6079], ["Si", 0.1621, 0.3309, 0.607], ["Si", 0.3299, 0.6662, 0.6073], ["Si", 0.3292, 0.1661, 0.607], ["Si", 0.4943, 0.5008, 0.6081], ["Si", 0.6625, 0.832, 0.608], ["Si", 0.4941, 0.9974, 0.6072], ["Si", 0.6621, 0.3297, 0.6067], ["Si", 0.8266, 0.6652, 0.6066], ["Si", 0.8308, 0.1634, 0.6077], ["C", 0.1617, 0.6632, 0.5934], ["C", 0.3289, 0.9988, 0.5934], ["C", 0.1637, 0.1653, 0.5931], ["C", 0.3285, 0.4988, 0.5933], ["C", 0.4958, 0.8331, 0.5932], ["C", 0.4969, 0.3335, 0.5938], ["C", 0.6604, 0.6648, 0.5931], ["C", 0.83, 0.9987, 0.5934], ["C", 0.6634, 0.1631, 0.5937], ["C", 0.828, 0.4969, 0.5929], ["C", 0.9974, 0.8325, 0.5934], ["C", 0.9956, 0.3313, 0.5935], ["Si", 0.1657, 0.6658, 0.5515], ["Si", 0.3323, 0.9997, 0.5514], ["Si", 0.1662, 0.1663, 0.5514], ["Si", 0.3326, 0.5, 0.5515], ["Si", 0.4994, 0.8334, 0.5515], ["Si", 0.4997, 0.3339, 0.5516], ["Si", 0.6652, 0.6662, 0.5515], ["Si", 0.8327, 0.9998, 0.5516], ["Si", 0.6662, 0.1656, 0.5515], ["Si", 0.8323, 0.4993, 0.5513], ["Si", 0.9998, 0.8335, 0.5516], ["Si", 0.9993, 0.333, 0.5515], ["C", 0.1667, 0.5, 0.5374], ["C", 0.3333, 0.8333, 0.5374], ["C", 0.1667, 1.0, 0.5374], ["C", 0.3333, 0.3333, 0.5374], ["C", 0.5, 0.6667, 0.5374], ["C", 0.5, 0.1667, 0.5374], ["C", 0.6667, 0.5, 0.5374], ["C", 0.8333, 0.8333, 0.5374], ["C", 0.6667, 1.0, 0.5374], ["C", 0.8333, 0.3333, 0.5374], ["C", 0.0, 0.6667, 0.5374], ["C", 0.0, 0.1667, 0.5374], ["Si", 0.1667, 0.5, 0.4955], ["Si", 0.3333, 0.8333, 0.4955], ["Si", 0.1667, 1.0, 0.4955], ["Si", 0.3333, 0.3333, 0.4955], ["Si", 0.5, 0.6667, 0.4955], ["Si", 0.5, 0.1667, 0.4955], ["Si", 0.6667, 0.5, 0.4955], ["Si", 0.8333, 0.8333, 0.4955], ["Si", 0.6667, 1.0, 0.4955], ["Si", 0.8333, 0.3333, 0.4955], ["Si", 0.0, 0.6667, 0.4955], ["Si", 0.0, 0.1667, 0.4955], ["C", 0.1667, 0.6667, 0.4815], ["C", 0.3333, 0.0, 0.4815], ["C", 0.1667, 0.1667, 0.4815], ["C", 0.3333, 0.5, 0.4815], ["C", 0.5, 0.8333, 0.4815], ["C", 0.5, 0.3333, 0.4815], ["C", 0.6667, 0.6667, 0.4815], ["C", 0.8333, 0.0, 0.4815], ["C", 0.6667, 0.1667, 0.4815], ["C", 0.8333, 0.5, 0.4815], ["C", 0.0, 0.8333, 0.4815], ["C", 0.0, 0.3333, 0.4815], ["Si", 0.1667, 0.6667, 0.4397], ["Si", 0.3333, 0.0, 0.4397], ["Si", 0.1667, 0.1667, 0.4397], ["Si", 0.3333, 0.5, 0.4397], ["Si", 0.5, 0.8333, 0.4397], ["Si", 0.5, 0.3333, 0.4397], ["Si", 0.6667, 0.6667, 0.4397], ["Si", 0.8333, 0.0, 0.4397], ["Si", 0.6667, 0.1667, 0.4397], ["Si", 0.8333, 0.5, 0.4397], ["Si", 0.0, 0.8333, 0.4397], ["Si", 0.0, 0.3333, 0.4397], ["C", 1.0, 0.5, 0.4259], ["C", 0.1667, 0.8333, 0.4259], ["C", 0.0, 0.0, 0.4259], ["C", 0.1667, 0.3333, 0.4259], ["C", 0.3333, 0.6667, 0.4259], ["C", 0.3333, 0.1667, 0.4259], ["C", 0.5, 0.5, 0.4259], ["C", 0.6667, 0.8333, 0.4259], ["C", 0.5, 1.0, 0.4259], ["C", 0.6667, 0.3333, 0.4259], ["C", 0.8333, 0.6667, 0.4259], ["C", 0.8333, 0.1667, 0.4259], ["Si", 1.0, 0.5, 0.3839], ["Si", 0.1667, 0.8333, 0.3839], ["Si", 0.0, 0.0, 0.3839], ["Si", 0.1667, 0.3333, 0.3839], ["Si", 0.3333, 0.6667, 0.3839], ["Si", 0.3333, 0.1667, 0.3839], ["Si", 0.5, 0.5, 0.3839], ["Si", 0.6667, 0.8333, 0.3839], ["Si", 0.5, 1.0, 0.3839], ["Si", 0.6667, 0.3333, 0.3839], ["Si", 0.8333, 0.6667, 0.3839], ["Si", 0.8333, 0.1667, 0.3839], ["C", 0.1667, 0.6667, 0.37], ["C", 0.3333, 0.0, 0.37], ["C", 0.1667, 0.1667, 0.37], ["C", 0.3333, 0.5, 0.37], ["C", 0.5, 0.8333, 0.37], ["C", 0.5, 0.3333, 0.37], ["C", 0.6667, 0.6667, 0.37], ["C", 0.8333, 0.0, 0.37], ["C", 0.6667, 0.1667, 0.37], ["C", 0.8333, 0.5, 0.37], ["C", 0.0, 0.8333, 0.37], ["C", 0.0, 0.3333, 0.37], ["H", 0.1667, 0.6667, 0.3463], ["H", 0.3333, 0.0, 0.3463], ["H", 0.1667, 0.1667, 0.3463], ["H", 0.3333, 0.5, 0.3463], ["H", 0.5, 0.8333, 0.3463], ["H", 0.5, 0.3333, 0.3463], ["H", 0.6667, 0.6667, 0.3463], ["H", 0.8333, 0.0, 0.3463], ["H", 0.6667, 0.1667, 0.3463], ["H", 0.8333, 0.5, 0.3463], ["H", 0.0, 0.8333, 0.3463], ["H", 0.0, 0.3333, 0.3463], ["Si", 0.0013, 0.5008, 0.9994], ["Si", 0.1679, 0.8389, 0.0013], ["Si", 0.0013, 0.0041, 0.9989], ["Si", 0.1725, 0.3406, 0.9979], ["Si", 0.3393, 0.6757, 0.9994], ["Si", 0.3355, 0.1701, 0.0006], ["Si", 0.501, 0.5056, 0.9985], ["Si", 0.6701, 0.8354, 0.0007], ["Si", 0.5033, 0.0052, 0.0004], ["Si", 0.6687, 0.3374, 0.9999], ["Si", 0.835, 0.6697, 0.0006], ["Si", 0.8345, 0.17, 0.999], ["C", 0.1676, 0.6699, 0.0133], ["C", 0.3353, 0.0036, 0.0144], ["C", 0.1685, 0.1707, 0.0129], ["C", 0.336, 0.506, 0.0132], ["C", 0.504, 0.8394, 0.0143], ["C", 0.5013, 0.3377, 0.0133], ["C", 0.6676, 0.667, 0.0141], ["C", 0.8368, 0.0049, 0.0138], ["C", 0.6692, 0.1712, 0.0138], ["C", 0.8355, 0.5024, 0.0139], ["C", 0.0007, 0.8377, 0.0141], ["C", 0.0029, 0.3356, 0.0128], ["Si", 0.1667, 0.6668, 0.0554], ["Si", 0.3337, 0.0005, 0.0561], ["Si", 0.1667, 0.1675, 0.0552], ["Si", 0.3338, 0.501, 0.0551], ["Si", 0.5006, 0.8343, 0.0558], ["Si", 0.5002, 0.3343, 0.0554], ["Si", 0.6664, 0.6662, 0.0557], ["Si", 0.8343, 0.0012, 0.0555], ["Si", 0.6673, 0.1673, 0.0556], ["Si", 0.8336, 0.5002, 0.0557], ["Si", 0.9998, 0.8343, 0.0558], ["Si", 0.0007, 0.3336, 0.0551], ["C", 0.1667, 0.5, 0.0696], ["C", 0.3333, 0.8333, 0.0696], ["C", 0.1667, 1.0, 0.0696], ["C", 0.3333, 0.3333, 0.0696], ["C", 0.5, 0.6667, 0.0696], ["C", 0.5, 0.1667, 0.0696], ["C", 0.6667, 0.5, 0.0696], ["C", 0.8333, 0.8333, 0.0696], ["C", 0.6667, 1.0, 0.0696], ["C", 0.8333, 0.3333, 0.0696], ["C", 0.0, 0.6667, 0.0696], ["C", 0.0, 0.1667, 0.0696], ["Si", 0.1667, 0.5, 0.1115], ["Si", 0.3333, 0.8333, 0.1115], ["Si", 0.1667, 1.0, 0.1115], ["Si", 0.3333, 0.3333, 0.1115], ["Si", 0.5, 0.6667, 0.1115], ["Si", 0.5, 0.1667, 0.1115], ["Si", 0.6667, 0.5, 0.1115], ["Si", 0.8333, 0.8333, 0.1115], ["Si", 0.6667, 1.0, 0.1115], ["Si", 0.8333, 0.3333, 0.1115], ["Si", 0.0, 0.6667, 0.1115], ["Si", 0.0, 0.1667, 0.1115], ["C", 0.1667, 0.6667, 0.1255], ["C", 0.3333, 0.0, 0.1255], ["C", 0.1667, 0.1667, 0.1255], ["C", 0.3333, 0.5, 0.1255], ["C", 0.5, 0.8333, 0.1255], ["C", 0.5, 0.3333, 0.1255], ["C", 0.6667, 0.6667, 0.1255], ["C", 0.8333, 0.0, 0.1255], ["C", 0.6667, 0.1667, 0.1255], ["C", 0.8333, 0.5, 0.1255], ["C", 0.0, 0.8333, 0.1255], ["C", 0.0, 0.3333, 0.1255], ["Si", 0.1667, 0.6667, 0.1673], ["Si", 0.3333, 0.0, 0.1673], ["Si", 0.1667, 0.1667, 0.1673], ["Si", 0.3333, 0.5, 0.1673], ["Si", 0.5, 0.8333, 0.1673], ["Si", 0.5, 0.3333, 0.1673], ["Si", 0.6667, 0.6667, 0.1673], ["Si", 0.8333, 0.0, 0.1673], ["Si", 0.6667, 0.1667, 0.1673], ["Si", 0.8333, 0.5, 0.1673], ["Si", 0.0, 0.8333, 0.1673], ["Si", 0.0, 0.3333, 0.1673], ["C", 1.0, 0.5, 0.1811], ["C", 0.1667, 0.8333, 0.1811], ["C", 0.0, 0.0, 0.1811], ["C", 0.1667, 0.3333, 0.1811], ["C", 0.3333, 0.6667, 0.1811], ["C", 0.3333, 0.1667, 0.1811], ["C", 0.5, 0.5, 0.1811], ["C", 0.6667, 0.8333, 0.1811], ["C", 0.5, 1.0, 0.1811], ["C", 0.6667, 0.3333, 0.1811], ["C", 0.8333, 0.6667, 0.1811], ["C", 0.8333, 0.1667, 0.1811], ["Si", 1.0, 0.5, 0.2231], ["Si", 0.1667, 0.8333, 0.2231], ["Si", 0.0, 0.0, 0.2231], ["Si", 0.1667, 0.3333, 0.2231], ["Si", 0.3333, 0.6667, 0.2231], ["Si", 0.3333, 0.1667, 0.2231], ["Si", 0.5, 0.5, 0.2231], ["Si", 0.6667, 0.8333, 0.2231], ["Si", 0.5, 1.0, 0.2231], ["Si", 0.6667, 0.3333, 0.2231], ["Si", 0.8333, 0.6667, 0.2231], ["Si", 0.8333, 0.1667, 0.2231], ["C", 0.1667, 0.6667, 0.2371], ["C", 0.3333, 0.0, 0.2371], ["C", 0.1667, 0.1667, 0.2371], ["C", 0.3333, 0.5, 0.2371], ["C", 0.5, 0.8333, 0.2371], ["C", 0.5, 0.3333, 0.2371], ["C", 0.6667, 0.6667, 0.2371], ["C", 0.8333, 0.0, 0.2371], ["C", 0.6667, 0.1667, 0.2371], ["C", 0.8333, 0.5, 0.2371], ["C", 0.0, 0.8333, 0.2371], ["C", 0.0, 0.3333, 0.2371], ["H", 0.1667, 0.6667, 0.2608], ["H", 0.3333, 0.0, 0.2608], ["H", 0.1667, 0.1667, 0.2608], ["H", 0.3333, 0.5, 0.2608], ["H", 0.5, 0.8333, 0.2608], ["H", 0.5, 0.3333, 0.2608], ["H", 0.6667, 0.6667, 0.2608], ["H", 0.8333, 0.0, 0.2608], ["H", 0.6667, 0.1667, 0.2608], ["H", 0.8333, 0.5, 0.2608], ["H", 0.0, 0.8333, 0.2608], ["H", 0.0, 0.3333, 0.2608], ["O", 0.9752, 0.3144, 0.6942], ["O", 0.0281, 0.838, 0.9133], ["Sc", 0.1434, 0.8613, 0.7284], ["Sn", 0.3169, 0.3407, 0.6716], ["O", 0.483, 0.1385, 0.774], ["Sc", 0.993, 0.877, 0.7908], ["O", 0.1825, 0.3499, 0.962], ["Sn", 0.2086, 0.6232, 0.8793], ["O", 0.0114, 0.9883, 0.8639], ["O", 0.6991, 0.4475, 0.7983], ["O", 0.7924, 0.6444, 0.7471], ["Sn", 0.4906, 0.3381, 0.7822], ["O", 0.4927, 0.3352, 0.6882], ["O", 0.8392, 0.1714, 0.6451], ["O", 0.3236, 0.983, 0.6977], ["O", 0.9948, 0.4968, 0.9629], ["O", 0.1547, 0.3198, 0.6433], ["O", 0.3355, 0.1752, 0.6439], ["O", 0.4993, 0.0155, 0.964], ["Sn", 0.6637, 0.5794, 0.8269], ["O", 0.4936, 0.0678, 0.8419], ["O", 0.8671, 0.2475, 0.8393], ["O", 0.01, 0.4301, 0.8865], ["O", 0.977, 0.4922, 0.644], ["O", 0.0526, 0.6745, 0.8618], ["Sc", 0.9719, 0.2543, 0.7971], ["O", 0.9047, 0.1585, 0.9084], ["Sc", 0.6606, 0.1591, 0.7448], ["Sc", 0.1839, 0.6075, 0.7926], ["Sn", 0.3277, 0.3919, 0.9292], ["O", 0.8119, 0.1754, 0.7684], ["O", 0.351, 0.5556, 0.9033], ["O", 0.9924, 0.0011, 0.6435], ["Sc", 0.3213, 0.4566, 0.8276], ["O", 0.9981, 0.816, 0.6981], ["O", 0.9643, 0.4799, 0.8056], ["O", 0.2054, 0.1939, 0.9116], ["Sn", 0.4761, 0.1522, 0.6728], ["Sn", 0.8429, 0.829, 0.72], ["O", 0.469, 0.8131, 0.6967], ["O", 0.6611, 0.6641, 0.7012], ["O", 0.1647, 0.8477, 0.9645], ["Sn", 0.3957, 0.8426, 0.9327], ["O", 0.3605, 0.2682, 0.819], ["Sc", 0.9692, 0.6689, 0.6681], ["Sc", 0.6849, 0.5577, 0.9299], ["O", 0.017, 0.936, 0.7481], ["O", 0.4746, 0.5016, 0.6445], ["Sn", 0.0113, 0.6714, 0.9392], ["O", 0.7127, 0.9573, 0.8642], ["Sc", 0.5748, 0.0258, 0.8766], ["Sn", 0.168, 0.021, 0.9338], ["Sn", 0.1659, 0.1165, 0.8335], ["O", 0.6491, 0.1785, 0.6968], ["Sn", 0.9254, 0.1282, 0.8662], ["Sn", 0.3231, 0.8195, 0.672], ["Sc", 0.9206, 0.7601, 0.8724], ["O", 0.8299, 0.1686, 0.9626], ["Sn", 0.6476, 0.4783, 0.7177], ["O", 0.0649, 0.5057, 0.7507], ["Sc", 0.7982, 0.991, 0.9381], ["O", 0.351, 0.8099, 0.7858], ["O", 0.476, 0.997, 0.6443], ["O", 0.733, 0.7194, 0.9009], ["O", 0.1635, 0.8165, 0.6438], ["O", 0.4687, 0.3861, 0.7423], ["O", 0.8413, 0.6681, 0.9643], ["O", 0.3516, 0.6934, 0.964], ["O", 0.1407, 0.2754, 0.8511], ["O", 0.6691, 0.3392, 0.9634], ["O", 0.3554, 0.0128, 0.9171], ["Sc", 0.8731, 0.3267, 0.9245], ["O", 0.6543, 0.8291, 0.6431], ["O", 0.6546, 0.3064, 0.6433], ["O", 0.0602, 0.7332, 0.7715], ["O", 0.4996, 0.526, 0.7981], ["O", 0.4052, 0.8116, 0.8818], ["O", 0.1478, 0.678, 0.698], ["O", 0.5055, 0.3697, 0.9164], ["O", 0.3198, 0.506, 0.6957], ["O", 0.0086, 0.0793, 0.8036], ["O", 0.503, 0.5089, 0.962], ["O", 0.0021, 0.0051, 0.962], ["O", 0.8277, 0.99, 0.7028], ["Sn", 0.9075, 0.4578, 0.8499], ["Sn", 0.5167, 0.1998, 0.9348], ["O", 0.5205, 0.5946, 0.8531], ["O", 0.1907, 0.696, 0.9195], ["O", 0.6672, 0.2044, 0.9071], ["O", 0.1899, 0.9601, 0.8132], ["O", 0.8441, 0.5166, 0.917], ["Sn", 0.8805, 0.5301, 0.7688], ["Sc", 0.5251, 0.6955, 0.6739], ["Sc", 0.5699, 0.7439, 0.8841], ["O", 0.3372, 0.1672, 0.9636], ["O", 0.1598, 0.1873, 0.6952], ["O", 0.7628, 0.5217, 0.8585], ["O", 0.3363, 0.6746, 0.6436], ["O", 0.2418, 0.5907, 0.8373], ["Sn", 0.9758, 0.1262, 0.6743], ["O", 0.5987, 0.9111, 0.9181], ["O", 0.6817, 0.8339, 0.9656], ["O", 0.82, 0.4957, 0.6922], ["Sn", 0.1418, 0.4938, 0.7119], ["Sn", 0.818, 0.3266, 0.6712], ["Sn", 0.3899, 0.9847, 0.806], ["O", 0.8528, 0.7599, 0.8234], ["O", 0.7294, 0.3686, 0.744], ["O", 0.8253, 0.6637, 0.6418], ["O", 0.1848, 0.4163, 0.7928]]}, "structure_after_r2scan": {"lattice_angstrom": [[9.228, 5.328, 0.0], [-9.228, 5.328, 0.0], [0.0, 0.0, 45.147]], "sites_fractional": [["Si", 0.9937, 0.4954, 0.607], ["Si", 0.1628, 0.8286, 0.607], ["Si", 0.9958, 0.9969, 0.6076], ["Si", 0.1622, 0.3294, 0.6069], ["Si", 0.3303, 0.6644, 0.6071], ["Si", 0.3294, 0.1648, 0.6069], ["Si", 0.4946, 0.4992, 0.6078], ["Si", 0.6628, 0.8306, 0.6078], ["Si", 0.4944, 0.9962, 0.6069], ["Si", 0.6622, 0.3284, 0.6065], ["Si", 0.8267, 0.6638, 0.6065], ["Si", 0.8311, 0.1621, 0.6074], ["C", 0.1622, 0.6621, 0.5934], ["C", 0.3291, 0.9978, 0.5935], ["C", 0.1637, 0.164, 0.5932], ["C", 0.3286, 0.4973, 0.5933], ["C", 0.4962, 0.8319, 0.5933], ["C", 0.4971, 0.3322, 0.5938], ["C", 0.6609, 0.6637, 0.5931], ["C", 0.8301, 0.9974, 0.5934], ["C", 0.6637, 0.162, 0.5937], ["C", 0.8281, 0.4958, 0.593], ["C", 0.9975, 0.8312, 0.5935], ["C", 0.996, 0.3301, 0.5935], ["Si", 0.1657, 0.6655, 0.5514], ["Si", 0.3322, 0.9994, 0.5513], ["Si", 0.1662, 0.166, 0.5514], ["Si", 0.3325, 0.4996, 0.5514], ["Si", 0.4995, 0.8332, 0.5515], ["Si", 0.4998, 0.3338, 0.5515], ["Si", 0.6653, 0.6659, 0.5515], ["Si", 0.8327, 0.9995, 0.5516], ["Si", 0.6664, 0.1653, 0.5514], ["Si", 0.8322, 0.4991, 0.5513], ["Si", 0.9999, 0.8333, 0.5515], ["Si", 0.9994, 0.3328, 0.5514], ["C", 0.1667, 0.5, 0.5374], ["C", 0.3333, 0.8333, 0.5374], ["C", 0.1667, 1.0, 0.5374], ["C", 0.3333, 0.3333, 0.5374], ["C", 0.5, 0.6667, 0.5374], ["C", 0.5, 0.1667, 0.5374], ["C", 0.6667, 0.5, 0.5374], ["C", 0.8333, 0.8333, 0.5374], ["C", 0.6667, 1.0, 0.5374], ["C", 0.8333, 0.3333, 0.5374], ["C", 0.0, 0.6667, 0.5374], ["C", 0.0, 0.1667, 0.5374], ["Si", 0.1667, 0.5, 0.4955], ["Si", 0.3333, 0.8333, 0.4955], ["Si", 0.1667, 1.0, 0.4955], ["Si", 0.3333, 0.3333, 0.4955], ["Si", 0.5, 0.6667, 0.4955], ["Si", 0.5, 0.1667, 0.4955], ["Si", 0.6667, 0.5, 0.4955], ["Si", 0.8333, 0.8333, 0.4955], ["Si", 0.6667, 1.0, 0.4955], ["Si", 0.8333, 0.3333, 0.4955], ["Si", 0.0, 0.6667, 0.4955], ["Si", 0.0, 0.1667, 0.4955], ["C", 0.1667, 0.6667, 0.4815], ["C", 0.3333, 0.0, 0.4815], ["C", 0.1667, 0.1667, 0.4815], ["C", 0.3333, 0.5, 0.4815], ["C", 0.5, 0.8333, 0.4815], ["C", 0.5, 0.3333, 0.4815], ["C", 0.6667, 0.6667, 0.4815], ["C", 0.8333, 0.0, 0.4815], ["C", 0.6667, 0.1667, 0.4815], ["C", 0.8333, 0.5, 0.4815], ["C", 0.0, 0.8333, 0.4815], ["C", 0.0, 0.3333, 0.4815], ["Si", 0.1667, 0.6667, 0.4397], ["Si", 0.3333, 0.0, 0.4397], ["Si", 0.1667, 0.1667, 0.4397], ["Si", 0.3333, 0.5, 0.4397], ["Si", 0.5, 0.8333, 0.4397], ["Si", 0.5, 0.3333, 0.4397], ["Si", 0.6667, 0.6667, 0.4397], ["Si", 0.8333, 0.0, 0.4397], ["Si", 0.6667, 0.1667, 0.4397], ["Si", 0.8333, 0.5, 0.4397], ["Si", 0.0, 0.8333, 0.4397], ["Si", 0.0, 0.3333, 0.4397], ["C", 1.0, 0.5, 0.4259], ["C", 0.1667, 0.8333, 0.4259], ["C", 0.0, 0.0, 0.4259], ["C", 0.1667, 0.3333, 0.4259], ["C", 0.3333, 0.6667, 0.4259], ["C", 0.3333, 0.1667, 0.4259], ["C", 0.5, 0.5, 0.4259], ["C", 0.6667, 0.8333, 0.4259], ["C", 0.5, 1.0, 0.4259], ["C", 0.6667, 0.3333, 0.4259], ["C", 0.8333, 0.6667, 0.4259], ["C", 0.8333, 0.1667, 0.4259], ["Si", 1.0, 0.5, 0.3839], ["Si", 0.1667, 0.8333, 0.3839], ["Si", 0.0, 0.0, 0.3839], ["Si", 0.1667, 0.3333, 0.3839], ["Si", 0.3333, 0.6667, 0.3839], ["Si", 0.3333, 0.1667, 0.3839], ["Si", 0.5, 0.5, 0.3839], ["Si", 0.6667, 0.8333, 0.3839], ["Si", 0.5, 1.0, 0.3839], ["Si", 0.6667, 0.3333, 0.3839], ["Si", 0.8333, 0.6667, 0.3839], ["Si", 0.8333, 0.1667, 0.3839], ["C", 0.1667, 0.6667, 0.37], ["C", 0.3333, 0.0, 0.37], ["C", 0.1667, 0.1667, 0.37], ["C", 0.3333, 0.5, 0.37], ["C", 0.5, 0.8333, 0.37], ["C", 0.5, 0.3333, 0.37], ["C", 0.6667, 0.6667, 0.37], ["C", 0.8333, 0.0, 0.37], ["C", 0.6667, 0.1667, 0.37], ["C", 0.8333, 0.5, 0.37], ["C", 0.0, 0.8333, 0.37], ["C", 0.0, 0.3333, 0.37], ["H", 0.1667, 0.6667, 0.3463], ["H", 0.3333, 0.0, 0.3463], ["H", 0.1667, 0.1667, 0.3463], ["H", 0.3333, 0.5, 0.3463], ["H", 0.5, 0.8333, 0.3463], ["H", 0.5, 0.3333, 0.3463], ["H", 0.6667, 0.6667, 0.3463], ["H", 0.8333, 0.0, 0.3463], ["H", 0.6667, 0.1667, 0.3463], ["H", 0.8333, 0.5, 0.3463], ["H", 0.0, 0.8333, 0.3463], ["H", 0.0, 0.3333, 0.3463], ["Si", 0.0033, 0.4991, 0.9998], ["Si", 0.1697, 0.8372, 0.0016], ["Si", 0.0032, 0.0025, 0.9992], ["Si", 0.1741, 0.3387, 0.998], ["Si", 0.3411, 0.6738, 0.9994], ["Si", 0.3374, 0.1685, 0.0009], ["Si", 0.5028, 0.5037, 0.9987], ["Si", 0.6715, 0.8336, 0.0006], ["Si", 0.5048, 0.0032, 0.0007], ["Si", 0.6704, 0.3362, 0.0001], ["Si", 0.8372, 0.668, 0.0005], ["Si", 0.8363, 0.1695, 0.9993], ["C", 0.1696, 0.6687, 0.0132], ["C", 0.337, 0.0022, 0.0144], ["C", 0.1703, 0.1693, 0.0129], ["C", 0.3375, 0.5044, 0.0131], ["C", 0.5056, 0.8377, 0.0143], ["C", 0.5029, 0.3362, 0.0133], ["C", 0.6696, 0.6659, 0.0139], ["C", 0.838, 0.0037, 0.0136], ["C", 0.6704, 0.17, 0.0138], ["C", 0.8372, 0.5011, 0.0139], ["C", 0.0023, 0.8362, 0.0141], ["C", 0.0048, 0.3343, 0.0129], ["Si", 0.167, 0.6666, 0.0555], ["Si", 0.3339, 0.0002, 0.0561], ["Si", 0.1669, 0.1672, 0.0553], ["Si", 0.3341, 0.5007, 0.0552], ["Si", 0.501, 0.8341, 0.0558], ["Si", 0.5004, 0.334, 0.0555], ["Si", 0.6667, 0.6659, 0.0556], ["Si", 0.8344, 0.0009, 0.0555], ["Si", 0.6674, 0.1671, 0.0557], ["Si", 0.8338, 0.4998, 0.0557], ["Si", 0.9999, 0.8339, 0.0559], ["Si", 0.001, 0.3333, 0.0552], ["C", 0.1667, 0.5, 0.0696], ["C", 0.3333, 0.8333, 0.0696], ["C", 0.1667, 1.0, 0.0696], ["C", 0.3333, 0.3333, 0.0696], ["C", 0.5, 0.6667, 0.0696], ["C", 0.5, 0.1667, 0.0696], ["C", 0.6667, 0.5, 0.0696], ["C", 0.8333, 0.8333, 0.0696], ["C", 0.6667, 1.0, 0.0696], ["C", 0.8333, 0.3333, 0.0696], ["C", 0.0, 0.6667, 0.0696], ["C", 0.0, 0.1667, 0.0696], ["Si", 0.1667, 0.5, 0.1115], ["Si", 0.3333, 0.8333, 0.1115], ["Si", 0.1667, 1.0, 0.1115], ["Si", 0.3333, 0.3333, 0.1115], ["Si", 0.5, 0.6667, 0.1115], ["Si", 0.5, 0.1667, 0.1115], ["Si", 0.6667, 0.5, 0.1115], ["Si", 0.8333, 0.8333, 0.1115], ["Si", 0.6667, 1.0, 0.1115], ["Si", 0.8333, 0.3333, 0.1115], ["Si", 0.0, 0.6667, 0.1115], ["Si", 0.0, 0.1667, 0.1115], ["C", 0.1667, 0.6667, 0.1255], ["C", 0.3333, 0.0, 0.1255], ["C", 0.1667, 0.1667, 0.1255], ["C", 0.3333, 0.5, 0.1255], ["C", 0.5, 0.8333, 0.1255], ["C", 0.5, 0.3333, 0.1255], ["C", 0.6667, 0.6667, 0.1255], ["C", 0.8333, 0.0, 0.1255], ["C", 0.6667, 0.1667, 0.1255], ["C", 0.8333, 0.5, 0.1255], ["C", 0.0, 0.8333, 0.1255], ["C", 0.0, 0.3333, 0.1255], ["Si", 0.1667, 0.6667, 0.1673], ["Si", 0.3333, 0.0, 0.1673], ["Si", 0.1667, 0.1667, 0.1673], ["Si", 0.3333, 0.5, 0.1673], ["Si", 0.5, 0.8333, 0.1673], ["Si", 0.5, 0.3333, 0.1673], ["Si", 0.6667, 0.6667, 0.1673], ["Si", 0.8333, 0.0, 0.1673], ["Si", 0.6667, 0.1667, 0.1673], ["Si", 0.8333, 0.5, 0.1673], ["Si", 0.0, 0.8333, 0.1673], ["Si", 0.0, 0.3333, 0.1673], ["C", 1.0, 0.5, 0.1811], ["C", 0.1667, 0.8333, 0.1811], ["C", 0.0, 0.0, 0.1811], ["C", 0.1667, 0.3333, 0.1811], ["C", 0.3333, 0.6667, 0.1811], ["C", 0.3333, 0.1667, 0.1811], ["C", 0.5, 0.5, 0.1811], ["C", 0.6667, 0.8333, 0.1811], ["C", 0.5, 1.0, 0.1811], ["C", 0.6667, 0.3333, 0.1811], ["C", 0.8333, 0.6667, 0.1811], ["C", 0.8333, 0.1667, 0.1811], ["Si", 1.0, 0.5, 0.2231], ["Si", 0.1667, 0.8333, 0.2231], ["Si", 0.0, 0.0, 0.2231], ["Si", 0.1667, 0.3333, 0.2231], ["Si", 0.3333, 0.6667, 0.2231], ["Si", 0.3333, 0.1667, 0.2231], ["Si", 0.5, 0.5, 0.2231], ["Si", 0.6667, 0.8333, 0.2231], ["Si", 0.5, 1.0, 0.2231], ["Si", 0.6667, 0.3333, 0.2231], ["Si", 0.8333, 0.6667, 0.2231], ["Si", 0.8333, 0.1667, 0.2231], ["C", 0.1667, 0.6667, 0.2371], ["C", 0.3333, 0.0, 0.2371], ["C", 0.1667, 0.1667, 0.2371], ["C", 0.3333, 0.5, 0.2371], ["C", 0.5, 0.8333, 0.2371], ["C", 0.5, 0.3333, 0.2371], ["C", 0.6667, 0.6667, 0.2371], ["C", 0.8333, 0.0, 0.2371], ["C", 0.6667, 0.1667, 0.2371], ["C", 0.8333, 0.5, 0.2371], ["C", 0.0, 0.8333, 0.2371], ["C", 0.0, 0.3333, 0.2371], ["H", 0.1667, 0.6667, 0.2608], ["H", 0.3333, 0.0, 0.2608], ["H", 0.1667, 0.1667, 0.2608], ["H", 0.3333, 0.5, 0.2608], ["H", 0.5, 0.8333, 0.2608], ["H", 0.5, 0.3333, 0.2608], ["H", 0.6667, 0.6667, 0.2608], ["H", 0.8333, 0.0, 0.2608], ["H", 0.6667, 0.1667, 0.2608], ["H", 0.8333, 0.5, 0.2608], ["H", 0.0, 0.8333, 0.2608], ["H", 0.0, 0.3333, 0.2608], ["O", 0.976, 0.3123, 0.6943], ["O", 0.0362, 0.8326, 0.9133], ["Sc", 0.1476, 0.8646, 0.7267], ["Sn", 0.3181, 0.3366, 0.6711], ["O", 0.5027, 0.1275, 0.7751], ["Sc", 0.0057, 0.8706, 0.7901], ["O", 0.1848, 0.3452, 0.9619], ["Sn", 0.2214, 0.6157, 0.8803], ["O", 0.0208, 0.9772, 0.8641], ["O", 0.7179, 0.4404, 0.7981], ["O", 0.7985, 0.6383, 0.7476], ["Sn", 0.5076, 0.3245, 0.7837], ["O", 0.4939, 0.3333, 0.6886], ["O", 0.8392, 0.1687, 0.645], ["O", 0.3262, 0.9812, 0.6968], ["O", 0.0, 0.4944, 0.963], ["O", 0.1555, 0.3178, 0.6434], ["O", 0.3367, 0.1737, 0.6439], ["O", 0.5042, 0.0125, 0.9639], ["Sn", 0.6804, 0.571, 0.8268], ["O", 0.5079, 0.0594, 0.8424], ["O", 0.8916, 0.2449, 0.8385], ["O", 0.0219, 0.4241, 0.8867], ["O", 0.9784, 0.4904, 0.6438], ["O", 0.0684, 0.669, 0.8615], ["Sc", 0.9889, 0.2427, 0.7963], ["O", 0.9101, 0.154, 0.9082], ["Sc", 0.6794, 0.1582, 0.7443], ["Sc", 0.2031, 0.5925, 0.7933], ["Sn", 0.3338, 0.3841, 0.9303], ["O", 0.829, 0.1684, 0.7678], ["O", 0.3601, 0.546, 0.9031], ["O", 0.993, 0.9981, 0.6434], ["Sc", 0.3364, 0.4427, 0.8294], ["O", 0.9982, 0.8135, 0.6974], ["O", 0.9847, 0.4822, 0.805], ["O", 0.2096, 0.187, 0.9122], ["Sn", 0.4795, 0.1518, 0.6724], ["Sn", 0.8436, 0.8222, 0.7202], ["O", 0.4688, 0.8072, 0.6962], ["O", 0.6599, 0.6568, 0.7027], ["O", 0.168, 0.8453, 0.9646], ["Sn", 0.4048, 0.8403, 0.9329], ["O", 0.3739, 0.254, 0.8199], ["Sc", 0.9714, 0.667, 0.6672], ["Sc", 0.6911, 0.5479, 0.9306], ["O", 0.0183, 0.9336, 0.7477], ["O", 0.4764, 0.4994, 0.6444], ["Sn", 0.0197, 0.6677, 0.9395], ["O", 0.7283, 0.954, 0.8644], ["Sc", 0.5908, 0.0224, 0.8777], ["Sn", 0.1727, 0.0151, 0.9347], ["Sn", 0.1793, 0.1022, 0.8345], ["O", 0.6526, 0.1781, 0.6965], ["Sn", 0.9418, 0.123, 0.8668], ["Sn", 0.3261, 0.8173, 0.6712], ["Sc", 0.9305, 0.7491, 0.8732], ["O", 0.8339, 0.1687, 0.9627], ["Sn", 0.6543, 0.4718, 0.7182], ["O", 0.0795, 0.4975, 0.7512], ["Sc", 0.8072, 0.9922, 0.9395], ["O", 0.3691, 0.7954, 0.7888], ["O", 0.4773, 0.9956, 0.6442], ["O", 0.7407, 0.7068, 0.9002], ["O", 0.1643, 0.8143, 0.6437], ["O", 0.4801, 0.3632, 0.7435], ["O", 0.847, 0.6648, 0.964], ["O", 0.3557, 0.6902, 0.9638], ["O", 0.1579, 0.2627, 0.8523], ["O", 0.6717, 0.3383, 0.9633], ["O", 0.3606, 0.0072, 0.9173], ["Sc", 0.8805, 0.3238, 0.9251], ["O", 0.656, 0.8269, 0.6432], ["O", 0.6554, 0.3049, 0.6433], ["O", 0.0752, 0.7356, 0.7685], ["O", 0.5124, 0.5096, 0.7988], ["O", 0.4171, 0.8044, 0.8815], ["O", 0.1501, 0.6748, 0.6977], ["O", 0.5098, 0.3611, 0.9164], ["O", 0.3228, 0.5007, 0.6958], ["O", 0.0267, 0.0713, 0.804], ["O", 0.5059, 0.5038, 0.9619], ["O", 0.0046, 0.0022, 0.962], ["O", 0.8299, 0.9836, 0.7027], ["Sn", 0.9286, 0.4543, 0.8492], ["Sn", 0.5216, 0.1932, 0.9353], ["O", 0.5378, 0.5908, 0.8524], ["O", 0.2, 0.6941, 0.9194], ["O", 0.6744, 0.2004, 0.9079], ["O", 0.2044, 0.95, 0.8127], ["O", 0.8543, 0.5141, 0.9165], ["Sn", 0.9001, 0.5303, 0.768], ["Sc", 0.5291, 0.6914, 0.6735], ["Sc", 0.5818, 0.7376, 0.884], ["O", 0.341, 0.1639, 0.9636], ["O", 0.1601, 0.1842, 0.6949], ["O", 0.7788, 0.5113, 0.8578], ["O", 0.3367, 0.6708, 0.6435], ["O", 0.2494, 0.5714, 0.8386], ["Sn", 0.9761, 0.1226, 0.6738], ["O", 0.6074, 0.9084, 0.9179], ["O", 0.6842, 0.8318, 0.9654], ["O", 0.8224, 0.4931, 0.6917], ["Sn", 0.1462, 0.4916, 0.7111], ["Sn", 0.8204, 0.3248, 0.6705], ["Sn", 0.4045, 0.9728, 0.8067], ["O", 0.8672, 0.7522, 0.8229], ["O", 0.7504, 0.3676, 0.7437], ["O", 0.8257, 0.6617, 0.6418], ["O", 0.2028, 0.4039, 0.7937]]}, "definitions": "The barrier for holes is the channel's valence edge less the insulator's, and that for electrons is the insulator's conduction edge less the channel's. By our own rule, the glass's valence edge passes over one filled level for every 20 anions, which in oxides usually puts it 0.2 to 0.7 eV under the highest, and with nitrogen can put it further. Its conduction edge passes over up to as many empty levels that are spread over fewer than ten atoms.", "run_times": ["r²SCAN and HSE06 on the channel's crystal (8 atoms): 8 s on 16 vCPUs (Intel Xeon).", "melt, quench and vibrations of the glass with PET-MAD, 6 runs (112 atoms): 2,767 to 2,899 s each on 4 vCPUs (AMD EPYC).", "r²SCAN relaxation of the glass in the DFT code, 6 runs (112 atoms): 122 to 1,559 s each on 16 vCPUs (AMD EPYC, Intel Xeon).", "levels of the glass in the DFT code, once with HSE06 and twice with dielectric-dependent PBE0, 6 runs (112 atoms): 342 to 696 s each on 16 vCPUs (AMD EPYC, Intel Xeon).", "melt and quench of the insulator on the channel with PET-MAD, 10 runs (278 atoms): 900 to 1,630 s each on 16 vCPUs (AMD EPYC, Intel Xeon).", "r²SCAN relaxation of the stack in the DFT code, 10 runs (374 atoms): 197 to 1,348 s each on 16 vCPUs (Intel Xeon)."]}